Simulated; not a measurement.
{"formula": "CrSnTe3", "space_group": "R-3", "property": "magnetocrystalline anisotropy and orbital moments", "method": {"name": "r²SCAN with spin–orbit coupling, in the projected form, by second variation, summed by tetrahedra", "program": "dft", "known_error": "On 20 ferromagnetic metals in our tests, given their measured structures and orders, it had the measured easy direction for 16 and the anisotropy constant within a factor of two for 10, but another order can reverse its sign. r²SCAN has no unique form for spins that can tilt. On 60 random magnets with small cells, in the DFT code but with smearing, older PAW data and coarser k-meshes, the spin–orbit part in its multicollinear form, which we trust less, differed from the projected form's by a median of 21%, and had the other sign for 6. In the projected form, second variation came within 10% of self-consistent runs for 56 of the 58 of those that had both."}, "notes": ["The anisotropy field is 2K/M, the magnetic hardness is √(K/μ₀M²), and the bound on the energy product is for a coercivity as large as that field.", "The anisotropy is for 0 K, and includes the dipolar energy. We haven't tested the orbital moments against measurements.", "The remaining notes are on the crystal's structure and ground state.", "r²SCAN+rVV10 can give a metal moments that are too large, or that the real one lacks, and can choose the wrong order."], "caution": "The crystal's structure or ground state is in some doubt; see the notes after the results.", "structure": {"cell": {"a": 7.171, "c": 19.83}, "sites": [["Cr", "6c", 0, 0, 0.1594], ["Sn", "6c", 0, 0, 0.3614], ["Te", "18f", 0.0164, 0.383, 0.423]], "relaxed_in": "r²SCAN+rVV10", "starting_structure": "a calculated one from the Alexandria database"}, "values": {"anisotropy_constant_MJ_per_m3": 0.4, "anisotropy_energy_meV_per_magnetic_atom": 0.37, "easy_axis": "c", "direction_is_clear_of_the_k_point_error": true, "anisotropy_field_T": 5.0, "magnetic_hardness_parameter": 3.52, "bound_on_the_energy_product_kJ_per_m3": 8, "spin_magnetisation_T": 0.2, "orbital_moments_μB": {"spins along c": {"Cr": 0.017, "Te": 0.02}, "spins along a": {"Cr": 0.012, "Te": 0.017}}}, "ground_state": {"method": "r²SCAN+rVV10", "program": "dft", "energy_above_hull_meV_per_atom": 83, "magnetic_order": "ferromagnetic"}, "notes_on_the_results": {"notes": ["Spin–orbit coupling is added to the collinear state by second variation. In r²SCAN the spin moments within atomic spheres are Cr 3.05, Sn −0.03, Te −0.15 μB.", "The easy axis is c. Spins at right angles to it, along a, cost 0.367 meV per magnetic atom more, so K = 0.40 MJ/m³, to within about 0.04 from the k-points and how they are summed.", "In meV per magnetic atom, the energy along a less that along c is made of +0.300 from spin–orbit coupling in second variation with smearing, +0.081 from removing the smearing and −0.014 from the dipolar fields between the atoms (without a sample's shape). Half the change in each element's spin–orbit energy is Cr −0.027, Sn −0.145, Te +0.495. That splits what two elements cause together equally between them, and would add up to the first part if second order were exact.", "Orbital moments are means over a site's atoms, projected on orthogonalised (Löwdin) atomic orbitals, in second variation, and positive where parallel to the atom's spin.", "The dipolar part is summed over the spin density of the run without spin–orbit coupling. It leaves out each atom's field on itself, taking an atom to be all the points that lie nearest to it.", "In its projected form, r²SCAN sees the spin density only along the direction that is being tested, so a tilt of the spins away from that direction has no exchange field.", "The finest k-mesh has 1,568 points. The directions' energies are summed on it by tetrahedra, which have no smearing but converge more slowly with the k-mesh. The density, the spin and orbital moments and the elements' shares have a Gaussian smearing of 0.1 eV. The PAW data and the cutoff, of 528 eV, are the defaults of the DFT code.", "The remaining notes are on the crystal's structure and ground state.", "Another structure of this formula, one built by analogy with a form of CrGeTe₃, in space group R-3 too but with its atoms arranged differently, lies 26 meV per atom below the crystal."]}, "run_times": {"this_property": ["r²SCAN single point (10 atoms, 196 k-points, spin-polarised): 23 s on 4 vCPUs (Intel Xeon).", "NumPy and SciPy, dipolar sum over the spin density: 6 s on 4 vCPUs (Intel Xeon).", "r²SCAN single point with force-theorem magnetic anisotropy, continued from the converged state (10 atoms, 196 k-points, 1,568-point k-mesh for the non-self-consistent bands, spin-polarised): 3.6 min on 4 vCPUs (Intel Xeon).", "Together these used 16 vCPU-minutes."]}}